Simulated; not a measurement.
{"formula": "Sr3MgZn3", "space_group": "Cmcm", "property": "relaxed structure and formation energy", "method": {"name": "r²SCAN", "program": "dft", "known_error": "On alloys and other crystals with few anions or none in our tests, it missed measured formation enthalpies by 0.05 eV per atom and volumes by 1.5% on average. Its competing phases and elements may have used any of our builds. Put on one zero, their energies agreed within 0.13 meV per atom in nine of ten, but about one magnetic run in fifty ended in another state."}, "notes": ["A learned potential took the relaxation's first steps, and DFT finished it. No distortion of lower symmetry was looked for, except any that an order of spins or orbitals brings, so the crystal may be unstable against one.", "The hull is built from a list of measured and predicted phases of these elements, in the same method. Most of those were relaxed by a learned potential and then loosely by DFT, which in a few left the potential's cell as it was.", "The states at the Fermi level are averaged over about 0.1 eV.", "A label such as Sr1 counts that element's sites, in the structure's order.", "The formation energy is relative to fcc Sr (ferromagnetic in r²SCAN, unlike the real metal; the moments lower that metal by about 8 meV per Sr atom), hcp Mg and hcp Zn.", "Our list of phases has no other structure of this formula, so none was compared."], "caution": "Some of these results are doubtful; see the notes after them.", "values": {"formation_energy_eV_per_atom": -0.176, "energy_above_hull_meV_per_atom": 15, "cohesive_energy_eV_per_atom": 1.82, "band_gap_eV": 0.0, "states_at_fermi_level_per_eV_per_atom": 0.68, "unenhanced_sommerfeld_coefficient_mJ_per_K2_per_mol_of_atoms": 1.6, "density_g_per_cm3": 3.88, "volume_Å3_per_atom": 29.58, "magnetic_order": "ferromagnetic", "kind_of_order_is_decided_in_this_method": true, "net_moment_μB_per_formula_unit": 0.34, "dimensions_of_bonding": 3, "is_polar": false, "nearest_neighbours_Å": {"Zn–Zn": 2.66, "Mg–Zn": 2.92, "Sr–Zn": 3.28}, "neighbours": {"Sr1": "7 Zn (2 at 3.28, 4 at 3.45 and 1 at 3.54 Å), 2 Mg at 3.75 Å and 6 Sr (2 at 4.01 and 4 at 4.04 Å)", "Sr2": "6 Zn (1 at 3.35 and 5 at 3.42 Å), 3 Mg (1 at 3.65 and 2 at 3.79 Å) and 5 Sr (1 at 4.01, 2 at 4.03 and 2 at 4.04 Å)", "Mg": "4 Zn at 2.92 Å and 8 Sr (2 at 3.65, 2 at 3.75 and 4 at 3.79 Å) [icosahedron]", "Zn1": "2 Zn at 2.66 Å (120° apart) and 7 Sr (2 at 3.28, 4 at 3.42 and 1 at 3.54 Å)", "Zn2": "1 Zn at 2.66 Å, 2 Mg at 2.92 Å and 6 Sr (1 at 3.35, 3 at 3.42 and 2 at 3.45 Å) [1 more Zn at 3.35 Å]"}, "lowest_mixture_of_other_formulas": [{"formula": "SrZn", "space_group": "Pnma", "share_of_atoms": 0.571, "formation_energy_eV_per_atom": -0.201, "structure_is_from": "the Materials Project"}, {"formula": "SrMg2", "space_group": "P6_3/mmc", "share_of_atoms": 0.214, "formation_energy_eV_per_atom": -0.111, "structure_is_from": "the Materials Project"}, {"formula": "SrZn2", "space_group": "Imma", "share_of_atoms": 0.214, "formation_energy_eV_per_atom": -0.246, "structure_is_from": "the Materials Project"}], "energy_above_that_mixture_meV_per_atom": 15}, "structure": {"cell": {"a": 4.772, "b": 11.578, "c": 14.993}, "sites": [["Sr", "4c", 0, -0.006, 0.25], ["Sr", "8f", 0, 0.285, 0.1047], ["Mg", "4a", 0, 0, 0], ["Zn", "4c", 0, 0.6881, 0.25], ["Zn", "8f", 0, 0.4261, 0.5961]], "relaxed_in": "r²SCAN", "before_relaxation": {"source": "a calculated one from the Alexandria database", "space_group": "Cmcm", "cell": {"a": 4.713, "b": 11.708, "c": 15.304}, "sites": [["Sr", "4c", 0, 0.0037, 0.25], ["Sr", "8f", 0, 0.2907, 0.1046], ["Mg", "4a", 0, 0, 0], ["Zn", "4c", 0, 0.7045, 0.25], ["Zn", "8f", 0, 0.4197, 0.5972]]}}, "notes_on_the_results": {"notes": ["DFT often gives a metal weak moments that the real one lacks, so this one's may not be real."]}, "run_times": {"relaxation_and_ground_state": ["The learned potential PET-MAD, first guess at the structure, which DFT may not use (14 atoms): 17 s on 4 vCPUs (AMD EPYC).", "r²SCAN single point, 11 runs: from 25 s (14 atoms, 288 k-points) to 3.7 min (14 atoms, 288 k-points, spin-polarised) on 4 vCPUs, summing to 16 min.", "r²SCAN relaxation (14 atoms, 96 k-points, spin-polarised, 6 steps): 6.3 min on 4 vCPUs (Intel Xeon Platinum 8259CL).", "r²SCAN single point with band energies (14 atoms, 288 k-points, bands at 112 k-points, spin-polarised): 48 s on 16 vCPUs (AMD EPYC).", "Together these used 1.8 vCPU-hours."]}}